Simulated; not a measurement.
{"formula": "Co2Rh4GaAl", "space_group": "P4/mmm", "property": "relaxed structure and formation energy", "method": {"name": "r²SCAN", "program": "dft", "known_error": "On magnetic metals in our tests, it missed measured formation enthalpies by 0.08 eV per atom and volumes by 2% on average. Its competing phases and elements may have used any of our builds. Put on one zero, their energies agreed within 0.13 meV per atom in nine of ten, but about one magnetic run in fifty ended in another state."}, "notes": ["A learned potential took the relaxation's first steps, and DFT finished it. No distortion of lower symmetry was looked for, except any that an order of spins or orbitals brings, so the crystal may be unstable against one.", "The hull is built from a list of measured and predicted phases of these elements, in the same method. Most of those were relaxed by a learned potential and then loosely by DFT, which in a few left the potential's cell as it was.", "In our tests the cohesive energies of 22 transition metals missed by 0.4 eV per atom on average, and a compound carries its elements' errors in proportion.", "The states at the Fermi level are averaged over about 0.1 eV.", "A label such as Co1 counts that element's sites, in the structure's order.", "Our list of phases has no other structure of this formula, so none was compared.", "r²SCAN puts the magnetic metals Cr, Fe and Co too low in energy beside many of their compounds, so one that has been made can seem unstable, most of all where that element is among its competing phases. In our tests, the formation energies of CoSb, Co₂P, Zr₂Co, HfCo₂, FeGe, FeSi and Cr₃Si lay about 0.1 to 0.2 eV per atom above measured ones, but those of Pt's alloys with Cr or Fe (CrPt₃, FePt, FePt₃ and Fe₃Pt) lay about as far below.", "r²SCAN can give a metal moments that are too large, or that the real one lacks, and can choose the wrong order."], "values": {"formation_energy_eV_per_atom": -0.476, "energy_above_hull_meV_per_atom": 20, "cohesive_energy_eV_per_atom": 5.18, "band_gap_eV": 0.0, "states_at_fermi_level_per_eV_per_atom": 0.31, "unenhanced_sommerfeld_coefficient_mJ_per_K2_per_mol_of_atoms": 0.73, "density_g_per_cm3": 9.93, "volume_Å3_per_atom": 13.09, "magnetic_order": "ferromagnetic", "kind_of_order_is_decided_in_this_method": true, "net_moment_μB_per_formula_unit": 6.02, "dimensions_of_bonding": 3, "is_polar": false, "nearest_neighbours_Å": {"Co–Rh": 2.56, "Rh–Al": 2.56, "Rh–Ga": 2.58}, "neighbours": {"Co1": "8 Rh at 2.56 Å, 2 Ga at 2.95 Å and 4 Al at 2.98 Å", "Co2": "8 Rh at 2.58 Å, 2 Al at 2.95 Å and 4 Ga at 2.98 Å", "Rh": "4 Co (2 at 2.56 and 2 at 2.58 Å), 2 Al at 2.56 Å, 2 Ga at 2.58 Å and 6 Rh (1 at 2.92 and 5 at 2.98 Å)", "Ga": "8 Rh at 2.58 Å and 6 Co (2 at 2.95 and 4 at 2.98 Å)", "Al": "8 Rh at 2.56 Å and 6 Co (2 at 2.95 and 4 at 2.98 Å)"}, "lowest_mixture_of_other_formulas": [{"formula": "Co7Rh6", "space_group": "R-3m", "share_of_atoms": 0.418, "formation_energy_eV_per_atom": -0.029, "structure_is_from": "our own calculations"}, {"formula": "CoRh6Ga5", "space_group": "Immm", "share_of_atoms": 0.3, "formation_energy_eV_per_atom": -0.639, "structure_is_from": "Alexandria"}, {"formula": "RhAl", "space_group": "Pm-3m", "share_of_atoms": 0.25, "formation_energy_eV_per_atom": -1.167, "structure_is_from": "the Materials Project"}, {"formula": "Rh", "share_of_atoms": 0.032}], "energy_above_that_mixture_meV_per_atom": 20}, "structure": {"cell": {"a": 4.212, "c": 5.904}, "sites": [["Co", "1a", 0, 0, 0], ["Co", "1d", 0.5, 0.5, 0.5], ["Rh", "4i", 0, 0.5, 0.2475], ["Ga", "1b", 0, 0, 0.5], ["Al", "1c", 0.5, 0.5, 0]], "relaxed_in": "r²SCAN", "before_relaxation": {"source": "a calculated one from the Open Quantum Materials Database", "space_group": "P4/mmm", "cell": {"a": 4.231, "c": 5.984}, "sites": [["Co", "1a", 0, 0, 0], ["Co", "1d", 0.5, 0.5, 0.5], ["Rh", "4i", 0, 0.5, 0.2494], ["Ga", "1b", 0, 0, 0.5], ["Al", "1c", 0.5, 0.5, 0]]}}, "notes_on_the_results": {"notes": ["The formation energy is relative to ferromagnetic fcc Co (lower in r²SCAN than its usual form), fcc Rh, α-Ga and fcc Al."]}, "run_times": {"relaxation_and_ground_state": ["The learned potential PET-OMat, first guess at the structure, which DFT may not use (8 atoms): 10 s on 4 vCPUs (AMD EPYC).", "r²SCAN single point, 14 runs: from 9 s (8 atoms, 294 k-points, light settings) to 48 s (16 atoms, 147 k-points, spin-polarised, light settings) on 4 vCPUs (AMD EPYC), summing to 5.9 min.", "r²SCAN single point, 4 runs (spin-polarised, light settings): from 11 s (16 atoms, 150 k-points) to 50 s (32 atoms, 216 k-points) on 16 vCPUs (AMD EPYC), summing to 1.7 min.", "r²SCAN relaxation, 2 runs (8 atoms, 392 k-points, spin-polarised): 11 s (4 steps) and 13 s (6 steps) on 16 vCPUs (AMD EPYC).", "r²SCAN single point with band energies (8 atoms, 810 k-points, bands at 207 k-points, spin-polarised): 17 s on 16 vCPUs (AMD EPYC).", "Together these used 63 vCPU-minutes."]}}